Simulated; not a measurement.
{"formula": "BeCl2", "space_group": "Ibam", "property": "an error bar on a formation energy", "method": {"name": "BEEF-vdW's ensemble, starting from the crystal as relaxed in r²SCAN+rVV10", "program": "VASP 6.6.1", "settings": {"compare": "elements"}, "run_in": "BEEF-vdW", "as_run": ["Energies in BEEF-vdW, by VASP. Each spread is one standard deviation over its ensemble of functionals, with the structures and densities held.", "The crystal was relaxed again in BEEF-vdW, and its volume grew by 13.2%."], "by_quantity": ["formation energy: BEEF-vdW, with its ensemble's spread"], "in_general": "The crystal, its elements and competing phases are relaxed in BEEF-vdW, a trained functional with an ensemble of variants (Wellendorff et al., 2012). Of our 124 nonmagnetic compounds, 65% had a measured enthalpy within one spread. BEEF-vdW's formation enthalpies were 0.18 eV per atom too shallow for insulators, 0.12 for carbides, nitrides and borides, and about right for intermetallics. The spread misses errors that all variants share, as in NiO. VASP gives the energies, their parts, forces and stresses, and ASE makes the ensemble's members from the parts. Our own scripts step the structures to their minima, take differences between phases, and work out the members' spread and shares."}, "notes": ["Energies in BEEF-vdW, by VASP. Each spread is one standard deviation over its ensemble of functionals, with the structures and densities held.", "It wasn't set against any competing phase."], "caution": "Some of these results are doubtful; see the notes after them.", "structure": {"cell": {"a": 5.155, "b": 9.693, "c": 5.204}, "sites": [["Be", "4a", 0, 0, 0.25], ["Cl", "8j", 0.2129, 0.1135, 0]], "relaxed_in": "r²SCAN+rVV10", "starting_structure": "a measured one from the Crystallography Open Database"}, "values": {"formation_energy_in_BEEF-vdW_in_eV_per_atom": "-1.547 (relaxed again to an a axis 6% longer than its ground state's)", "spread_of_the_formation_energy_over_BEEF-vdW's_ensemble_in_eV_per_atom": "0.166 (relaxed again to an a axis 6% longer than its ground state's)"}, "notes_on_the_results": {"notes": ["The crystal was relaxed again in BEEF-vdW, and its volume grew by 13.2%.", "Formation energy: −1.547 eV per atom, with a spread of 0.166, from hcp Be (space group P6_3/mmc) and Cl₂ molecules.", "In BEEF-vdW the crystal relaxed again to an a axis 6% longer than its ground state's. So a difference from a value for the ground state's structure may be partly the structure's."], "on_the_method": {"uncertainty_of_the_calculation": {"formation energy": "0.17 eV per atom"}}}, "run_times": {"this_calculation": ["VASP, BEEF-vdW single point (6 atoms, 36 k-points, light settings): 11 s on 16 vCPUs (Intel Xeon).", "The learned potential PET-OMat, finite-difference Hessian to precondition DFT's relaxation, 2 runs (6 atoms): 7 to 11 s each on 4 vCPUs (AMD EPYC).", "VASP, BEEF-vdW relaxation, 2 runs (6 atoms): 78 s (36 k-points, 5 steps) and 1.7 min (128 k-points, 3 steps) on 16 vCPUs.", "VASP, BEEF-vdW single point with its error ensemble, 3 runs: from 12 s (2 atoms, 7,935 k-points) to 2.6 min (2 atoms, 1 k-point) on 16 vCPUs, summing to 3.3 min.", "Together these used 1.7 vCPU-hours."]}}